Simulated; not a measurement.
{"formula": "ZrIn3", "space_group": "I4/mmm", "property": "dilute substitutional solute", "of": {"solute": "Mn"}, "method": {"name": "r²SCAN supercell, relaxed in a fixed cell and corrected for its strain", "program": "our DFT code", "known_error": "In pure non-magnetic metals, plain r²SCAN missed 22 measured heats of solution by 0.13 eV on average and up to 0.5, 32 changes of volume by 0.6 Å³ and up to 3.8, with transition metals' the worst, and 18 bindings with a vacancy by 0.07 eV and up to 0.2, and all three heats at saturation were 0.3 to 0.7 eV too high; no compound was checked."}, "notes": ["One atom of Mn took the place of one of In or Zr in a supercell of 48 atoms that repeats every 10.3 Å, and the atoms were relaxed in the fixed cell. Each of three unlike sites was calculated.", "An element's sites are numbered in the order in which the structure lists them."], "caution": "The crystal's structure or ground state is in some doubt; see the notes after the results.", "structure": {"cell": {"a": 4.255, "c": 9.888}, "sites": [["Zr", "2a", 0, 0, 0], ["In", "2b", 0, 0, 0.5], ["In", "4d", 0, 0.5, 0.25]], "relaxed_in": "r²SCAN", "starting_structure": "a calculated one from the Materials Project"}, "values": {"replaces": "In", "site": ["In", "4d", 0, 0.5, 0.25], "heat_of_solution_from_its_element_eV": 0.45, "chemical_potential_of_the_replaced_atom_for_that_heat_from_its_element_eV": -0.13, "heat_of_solution_at_saturation_eV": 0.45, "change_of_volume_Å3_per_solute_atom": -4.3, "solute_moment_μB": 4.2}, "ground_state": {"method": "r²SCAN", "program": "our DFT code", "energy_above_hull_meV_per_atom": 0, "magnetic_order": "none"}, "repeats": [{"of": "a solute", "report": ["Mn as a solute, by VASP in r²SCAN, with the atoms where our DFT code left them, and our DFT code's values in brackets: its heat of solution is 0.44 eV (0.45), its heat at saturation is 0.44 eV (0.45) and it changes the volume by −4.4 Å³ (−4.3).", "Only the sites that gave those values were repeated. The repeat keeps the first calculation's atoms and supercell, so it doesn't show whether a lower form was missed, or test the supercell's size. It takes the first calculation's corrections for finer k-points and for the cell's swelling, its bulk modulus, and its chemical potentials as counted from the elements."], "run_times": {"this_calculation": ["Our DFT code, r²SCAN single point (4 atoms, 216 k-points): 10 s on 4 vCPUs (AMD EPYC)."]}}], "notes_on_the_results": {"notes": ["Its heat of solution on In2 is 0.45 eV, counted from antiferromagnetic δ-Mn (space group Im-3m, lower in r²SCAN than its usual form). That is for the growth of the host that favours the solute most, with a chemical potential, counted from the element at 0 K, of −0.13 eV for In, in equilibrium with solid Zr₂In₅ (structure by analogy). The heat would be 0.76 eV on In1 and 0.78 eV on Zr, in the growth that favours each. So those differences needn't be site preferences. The Mn prefers the site of In2 to that of Zr by 0.54 eV where the host is grown poorest in In, and the site of In2 to that of Zr by 0.26 eV where it is poorest in Zr. None of the compounds of Mn that were calculated would form first in that growth, so the heat at saturation is the same. The higher the heat at saturation, the less dissolves.", "With the Mn on In2, relaxing moves the nearest atoms: 8 In by 0.09 Å inwards on average; 4 Zr by 0.01 Å outwards. The Mn stays on the site, and as nearest neighbours has 8 In at 2.92 to 3.17 Å and 4 Zr at 3.27 Å. By the cell's stress and the host's bulk modulus, each atom of Mn would shrink the crystal by 4.3 Å³, or 19% of a mean atom's volume. The Mn has a moment of 4.24 μB. A real solute's may fluctuate or be screened, which this calculation can't show, and its size and heat depend on it. The cell has a net moment of 4.24 μB, along the solute's.", "On In1 the Mn would change the volume by −4.0 Å³, has a moment of 4.35 μB, and has 4 Zr at 3.06 Å and 8 In at 3.18 Å. On Zr it would change the volume by −1.5 Å³, has a moment of 4.05 μB, and has 12 In at 2.92 to 3.29 Å.", "No site between the atoms was calculated. Each cell was relaxed again after the Mn had been pushed 0.3 Å off its place, so that no symmetry could hold it. That gained no more than 0.02 eV. A lower form may still have been missed. Zero-point motion and the entropy of vibrations are left out.", "The remaining notes are on the crystal's structure and ground state.", "Only estimates put some other structures of this formula higher, so one may still be lower. They rest partly on a stored DFT result in ABINIT's r²SCAN, shifted by a fit to the scale of our DFT code's r²SCAN, and partly on a structure that a learned potential relaxed, and DFT didn't."]}, "run_times": {"this_property": ["Our DFT code, r²SCAN single point, 9 runs: from 19 s (4 atoms, 1,800 k-points) to 8.6 min (48 atoms, 150 k-points, spin-polarised) on 16 vCPUs (AMD EPYC), summing to 24 min.", "Our DFT code, r²SCAN relaxation in a fixed cell, 12 runs (48 atoms, 18 k-points): from 30 s (4 steps) to 2.7 min (spin-polarised, 6 steps) on 16 vCPUs (AMD EPYC), summing to 17 min.", "Its runs, timed or not, include those on the perfect crystal, but not any shared ones behind its elements' energies and its competing phases."]}}